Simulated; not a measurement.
{"formula": "Tb6RhBr10", "space_group": "P-1", "property": "relaxed structure and formation energy", "method": {"name": "r²SCAN+rVV10", "program": "our DFT code"}, "notes": ["A learned potential took the relaxation's first steps, and DFT finished it. No distortion of lower symmetry was looked for, except any that an order of spins or orbitals brings, so the crystal may be unstable against one.", "The hull is built from a list of measured and predicted phases of these elements, in the same method. Most of those were relaxed by a learned potential and then loosely by DFT, which in a few left the potential's cell as it was.", "A label such as Tb1 counts that element's sites, in the structure's order.", "Our list of phases has no other structure of this formula, so none was compared.", "Tb is calculated as trivalent, with its 4f electrons held in the core, so their moment and levels are left out. Its PAW file is pslibrary's, regenerated with an added f projector that was set by agreement with VASP.", "Holding 4f in the core leaves false steps in formation energy from one lanthanide to the next. The energy above the hull mostly cancels these steps. A frozen 4f shell overstates the lanthanides' contraction. In our r²SCAN tests against measured cells, insulators' volumes were typically 2% too large with Pr or Nd and 1 to 2% too small with Dy to Tm, against 0.5% too large with Y, La or Lu.", "r²SCAN+rVV10 can choose the wrong magnetic order, or give one to a crystal that really has none."], "caution": "Some of these results are doubtful; see the notes after them.", "values": {"formation_energy_eV_per_atom": -1.841, "energy_above_hull_meV_per_atom": 0, "band_gap_eV": 0.1, "gap_is_direct": false, "least_direct_gap_eV": 0.17, "density_g_per_cm3": 5.88, "volume_Å3_per_atom": 30.83, "magnetic_order_without_4f_moments": "ferromagnetic", "kind_of_order_is_decided_in_this_method": false, "net_moment_without_4f_moments_μB_per_formula_unit": 1.0, "dimensions_of_bonding": 3, "is_polar": false, "nearest_neighbours_Å": {"Tb–Rh": 2.61, "Tb–Br": 2.79}, "neighbours": {"Tb1, Tb2 and Tb3": "1 Rh at 2.61 to 2.71 Å, 5 Br at 2.79 to 3.01 Å and 4 Tb at 3.68 to 3.87 Å", "Rh": "6 Tb (2 at 2.61, 2 at 2.69 and 2 at 2.71 Å) [octahedron]", "Br1, Br2 and Br3": "3 Tb at 2.90 to 3.01 Å", "Br4": "2 Tb at 2.79 and 2.83 Å (82° apart)", "Br5": "4 Tb (1 at 2.98, 2 at 3.00 and 1 at 3.01 Å)"}, "lowest_mixture_of_other_formulas": [{"formula": "Tb2Br5", "space_group": "P2_1/m", "share_of_atoms": 0.412, "formation_energy_eV_per_atom": -2.066, "structure_is_by_analogy": true}, {"formula": "Tb3RhBr3", "space_group": "P2_1/m", "share_of_atoms": 0.412, "formation_energy_eV_per_atom": -1.559, "structure_is_from": "Alexandria"}, {"formula": "TbBr2", "space_group": "P6_3/mmc", "share_of_atoms": 0.176, "formation_energy_eV_per_atom": -1.946, "structure_is_by_analogy": true}], "energy_above_that_mixture_meV_per_atom": -5}, "structure": {"cell": {"a": 7.252, "b": 8.997, "c": 9.107, "alpha": 108.92, "beta": 97.31, "gamma": 106.16}, "sites": [["Tb", "2i", 0.0263, 0.7013, 0.9079], ["Tb", "2i", 0.1248, 0.0439, 0.7459], ["Tb", "2i", 0.3749, 0.144, 0.1848], ["Rh", "1a", 0, 0, 0], ["Br", "2i", 0.0897, 0.3719, 0.821], ["Br", "2i", 0.1978, 0.7291, 0.639], ["Br", "2i", 0.2677, 0.0877, 0.4642], ["Br", "2i", 0.3676, 0.47, 0.2782], ["Br", "2i", 0.4483, 0.817, 0.0874]], "relaxed_in": "r²SCAN+rVV10", "before_relaxation": {"source": "a calculated one from the Materials Project", "space_group": "P-1", "cell": {"a": 7.338, "b": 9.075, "c": 9.231, "alpha": 108.42, "beta": 97.04, "gamma": 105.55}, "sites": [["Tb", "2i", 0.0295, 0.706, 0.909], ["Tb", "2i", 0.1268, 0.0475, 0.7497], ["Tb", "2i", 0.3674, 0.1392, 0.183], ["Rh", "1a", 0, 0, 0], ["Br", "2i", 0.0879, 0.3729, 0.826], ["Br", "2i", 0.209, 0.7384, 0.6479], ["Br", "2i", 0.2575, 0.0864, 0.4614], ["Br", "2i", 0.3561, 0.4606, 0.275], ["Br", "2i", 0.4499, 0.8182, 0.084]]}}, "notes_on_the_results": {"notes": ["Through its 5 Br, Tb1 shares edges with 2 Tb, and corners with 6 Tb (Tb–Br–Tb 80 to 176°). Through its 5 Br, Tb2 shares edges with 2 Tb, and corners with 7 Tb (Tb–Br–Tb 80 to 176°). Through its 5 Br, Tb3 shares edges with 3 Tb, and corners with 5 Tb (Tb–Br–Tb 80 to 174°). That count leaves out Rh.", "The formation energy is relative to hcp Tb (taken without spin, though weak 5d moments would lower that metal by about 20 meV per atom in r²SCAN with 4f frozen), fcc Rh and solid Br₂.", "The magnetic order is undecided, since a rougher run with opposed spins, which are slight within the atomic spheres, ended near or below parallel spins and wasn't followed up.", "The band gap is indirect, from a point near k = (0.5, −0.11, 0) to a point near k = (0.08, 0.14, 0.04). Both edges of the gap belong to the minority spin. The least direct gap within one spin lies at a point near k = (0.25, −0.07, 0). Here k is in the reciprocal axes of the conventional cell.", "In r²SCAN+rVV10, a gap as narrow as this crystal's is often half the real one, or less."], "on_the_method": {"known_error": "On compounds with a large volume per atom in our tests, it missed measured formation enthalpies by 0.06 eV per atom and volumes by 1.7% on average. Its competing phases and elements may have used any of our builds. Put on one zero, their energies agreed within 0.13 meV per atom in nine of ten, but about one magnetic run in fifty ended in another state."}}, "run_times": {"relaxation_and_ground_state": ["The learned potential PET-OMat, first guess at the structure, which DFT may not use (17 atoms): 8 s on 4 vCPUs (Intel Xeon).", "Our DFT code, r²SCAN+rVV10 single point, 7 runs (17 atoms): from 8 s (36 k-points, light settings) to 37 s (96 k-points, spin-polarised) on 16 vCPUs (AMD EPYC), summing to 2.2 min.", "Our DFT code, r²SCAN+rVV10 relaxation, 3 runs (17 atoms): from 17 s (36 k-points, 6 steps) to 68 s (80 k-points, spin-polarised, 7 steps) on 16 vCPUs (AMD EPYC), summing to 1.9 min.", "Our DFT code, r²SCAN+rVV10 single point, 13 runs (spin-polarised, light settings): from 6 s (17 atoms, 36 k-points) to 51 s (34 atoms, 24 k-points) on 16 vCPUs, summing to 5.0 min.", "Our DFT code, r²SCAN+rVV10 single point with band energies, 4 runs (17 atoms, 80 k-points, spin-polarised): from 35 s (bands at 15 k-points) to 58 s (bands at 83 k-points) on 16 vCPUs (AMD EPYC), summing to 3.1 min.", "Together these used 3.3 vCPU-hours."]}}